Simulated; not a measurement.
{"formula": "KBiP2S7", "space_group": "P2_1/c", "property": "band gap", "method": {"name": "HSE06, without phonons or spin–orbit coupling, but for the values that name the coupling", "program": "dft", "known_error": "In our tests on 56 compounds of Tl, Pb or Bi, HSE06 without spin–orbit coupling missed the measured gap by 0.5 eV on average, and was usually too wide."}, "notes": ["HSE06's band edges were sought on its k-mesh, at points where the ground state's bands lie at or near their edges, and where its own levels pointed to a narrower gap. So a place that symmetry doesn't fix is usually taken from those bands, and is only rough.", "The change that spin–orbit coupling makes to the gap is from HSE06 made self-consistent with it.", "HSE06's band edges weren't searched for again with the coupling, so its gap with that may really be narrower.", "In our tests on 16 gaps under 4 eV, HSE06 with the coupling was 0.2 eV narrower than measured on average, and it can be 1 eV narrower in an ionic crystal.", "Coordinates of k are in the reciprocal axes of the conventional cell."], "caution": "The crystal's structure or ground state is in some doubt; see the notes after the results.", "values": {"band_gap_eV": 3.23, "gap_type": "indirect", "valence_top_at": "near k = (0.29, 0, −0.4)", "conduction_bottom_at": "near k = (0.18, 0, 0.27)", "least_direct_gap_eV": 3.27, "least_direct_gap_at": "near k = (0.18, 0, 0.27)", "band_gap_with_spin_orbit_eV": 2.51, "least_direct_gap_with_spin_orbit_eV": 2.55}, "structure": {"cell": {"a": 9.507, "b": 12.283, "c": 9.115, "beta": 90.35}, "sites": [["K", "4e", 0.1151, 0.1911, 0.1267], ["Bi", "4e", 0.3426, 0.639, 0.6204], ["P", "4e", 0.2203, 0.6028, 0.9805], ["P", "4e", 0.319, 0.0372, 0.8008], ["S", "4e", 0.1149, 0.7072, 0.1113], ["S", "4e", 0.1218, 0.5532, 0.7943], ["S", "4e", 0.1651, 0.5295, 0.4263], ["S", "4e", 0.2477, 0.0523, 0.5799], ["S", "4e", 0.3469, 0.1955, 0.8509], ["S", "4e", 0.4067, 0.6728, 0.9293], ["S", "4e", 0.4956, 0.5549, 0.3135]], "relaxed_in": "r²SCAN+rVV10", "starting_structure": "a calculated one from the Materials Project"}, "ground_state": {"method": "r²SCAN+rVV10", "program": "dft", "energy_above_hull_meV_per_atom": 0, "band_gap_eV": 2.66, "band_gap_with_spin_orbit_eV": 2.01, "magnetic_order": "none"}, "notes_on_the_results": {"notes": ["At their nearest, the two edges' k-points lie 0.24 Å⁻¹ apart.", "The remaining notes are on the crystal's structure and ground state.", "The ground state's band edges weren't searched for again with spin–orbit coupling, so its gap with that may be too wide."]}, "run_times": {"this_property": ["HSE06 single point with band energies, 2 runs (44 atoms): 26 s (4 k-points, bands at 3 k-points) and 45 s (6 k-points, bands at 9 k-points) on 32 vCPUs (AMD EPYC).", "HSE06+SOC single point with band energies (44 atoms, 4 k-points, bands at 3 k-points): 2.5 min on 32 vCPUs (AMD EPYC).", "Together these used 2.0 vCPU-hours."]}}